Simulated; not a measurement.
{"formula": "La4PtTe3", "space_group": "Cmmm", "property": "relaxed structure and formation energy", "method": {"name": "r²SCAN+rVV10", "program": "our DFT code", "known_error": "On compounds with a large volume per atom in our tests, it missed measured formation enthalpies by 0.06 eV per atom and volumes by 1.7% on average. Its competing phases and elements may have used one too. Put on one zero, their energies agreed within 0.13 meV per atom in nine of ten, but about one magnetic run in fifty ended in another state."}, "notes": ["The values with spin–orbit coupling rest on a further run, with no atom moved. All the others leave it out. In our tests on six compounds, our DFT code and VASP differed by 0.01 eV per atom on average in the coupling's effect on the formation energy.", "The hull is built from a list of measured and predicted phases of these elements, in the same method. Most of those were relaxed by a learned potential and then loosely by DFT, which in a few left the potential's cell as it was.", "In our tests the cohesive energies of 22 transition metals missed by 0.4 eV per atom on average, and a compound carries its elements' errors in proportion.", "The states at the Fermi level are averaged over about 0.1 eV.", "A label such as La1 counts that element's sites, in the structure's order.", "The formation energy is relative to double hcp La, fcc Pt and trigonal Te.", "Our list of phases has no other structure of this formula, so none was compared."], "structure": {"cell": {"a": 9.21, "b": 12.934, "c": 4.372}, "sites": [["La", "4g", 0.285, 0, 0], ["La", "4j", 0, 0.2552, 0.5], ["Pt", "2c", 0.5, 0, 0.5], ["Te", "2d", 0, 0, 0.5], ["Te", "4e", 0.25, 0.25, 0]], "relaxed_in": "r²SCAN+rVV10", "before_relaxation": {"source": "a calculated one from the Alexandria database", "space_group": "Cmmm", "cell": {"a": 9.219, "b": 12.927, "c": 4.404}, "sites": [["La", "4g", 0.2817, 0, 0], ["La", "4j", 0, 0.2556, 0.5], ["Pt", "2c", 0.5, 0, 0.5], ["Te", "2d", 0, 0, 0.5], ["Te", "4e", 0.25, 0.25, 0]]}}, "values": {"formation_energy_eV_per_atom": -1.663, "energy_above_hull_meV_per_atom": 29, "cohesive_energy_eV_per_atom": 5.48, "band_gap_eV": 0.0, "states_at_fermi_level_per_eV_per_atom": 0.65, "unenhanced_sommerfeld_coefficient_mJ_per_K2_per_mol_of_atoms": 1.54, "density_g_per_cm3": 7.23, "volume_Å3_per_atom": 32.55, "magnetic_order": "none", "formation_energy_with_spin_orbit_eV_per_atom": -1.653, "band_gap_with_spin_orbit_eV": 0.0, "states_at_fermi_level_with_spin_orbit_per_eV_per_atom": 0.66, "dimensions_of_bonding": 3, "is_polar": false, "nearest_neighbours_Å": {"La–Pt": 2.95, "La–Te": 3.18}, "neighbours": {"La1": "2 Pt at 2.95 Å (96° apart), 4 Te (2 at 3.25 and 2 at 3.42 Å) and 1 La at 3.96 Å", "La2": "1 Pt at 3.17 Å and 5 Te (4 at 3.18 and 1 at 3.30 Å)", "Pt": "6 La (4 at 2.95 and 2 at 3.17 Å) [octahedron, angles 84 to 96°]", "Te1": "6 La (2 at 3.30 and 4 at 3.42 Å)", "Te2": "6 La (4 at 3.18 and 2 at 3.25 Å)"}, "lowest_mixture_of_other_formulas": [{"formula": "La6PtTe5", "space_group": "C2/m", "share_of_atoms": 0.9, "formation_energy_eV_per_atom": -1.743, "structure_is_from": "Alexandria"}, {"formula": "LaPt", "space_group": "Cmcm", "share_of_atoms": 0.1, "formation_energy_eV_per_atom": -1.237, "structure_is_from": "the Materials Project"}], "energy_above_that_mixture_meV_per_atom": 29}, "notes_on_the_results": {"notes": ["DFT reaches this structure both by itself and after a learned potential has taken the relaxation's first steps. No distortion of lower symmetry was looked for, except any that an order of spins or orbitals brings, so the crystal may be unstable against one.", "Through its 4 Te, La1 shares edges with 5 La, and corners with 10 La (La–Te–La 80 to 180°). Through its 5 Te, La2 shares edges with 8 La, and corners with 9 La (La–Te–La 85 to 180°). That count leaves out Pt.", "No lower state came from starting with parallel or opposed spins. The first, coarse run had moments, which died in the relaxation."]}, "run_times": {"relaxation_and_ground_state": ["The learned potential PET-MAD, first guess at the structure, which DFT may not use (8 atoms): 11 s on 4 vCPUs (AMD EPYC).", "Our DFT code, r²SCAN+rVV10 single point, 8 runs (8 atoms): from 12 s (128 k-points, light settings) to 33 s (45 k-points, spin-polarised) on 4 vCPUs (AMD EPYC), summing to 3.2 min.", "Our DFT code, r²SCAN+rVV10 single point, 5 runs: from 12 s (8 atoms, 336 k-points) to 38 s (16 atoms, 4×4×4 k-mesh, spin-polarised, light settings) on 16 vCPUs (AMD EPYC), summing to 1.8 min.", "Our DFT code, r²SCAN+rVV10 relaxation (8 atoms, 144 k-points, spin-polarised, 7 steps): 36 s on 16 vCPUs (AMD EPYC).", "Our DFT code, r²SCAN+rVV10 relaxation (8 atoms, 54 k-points, 5 steps): 11 s on 4 vCPUs (AMD EPYC).", "Our DFT code, r²SCAN+rVV10 single point with band energies (8 atoms, 180 k-points, bands at 166 k-points): 15 s on 16 vCPUs (AMD EPYC).", "Our DFT code, r²SCAN+rVV10 single point with density of states (8 atoms, 105 k-points, 840-point k-mesh for the density of states): 13 s on 16 vCPUs (AMD EPYC).", "Our DFT code, r²SCAN+rVV10+SOC single point with density of states (8 atoms, 105 k-points, 840-point k-mesh for the density of states): 52 s on 16 vCPUs (AMD EPYC).", "Together these used 74 vCPU-minutes."]}}